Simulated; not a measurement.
{"title": "N in place of Ge, by its depth in Ge(111)-2×2 with adatoms", "sort": "surface segregation", "process": "epitaxy on Ge from the vapour, or its doping, pretreatment or contamination", "equation": "N (deep) + Ge (shallow) → N (shallow) + Ge (deep)", "surface": "Ge(111)-2×2 with adatoms: one adatom over a second-layer atom (the T4 site) and one rest atom in each 2×2 unit, as a model of the clean face's larger reconstruction. It is clean.", "series": [{"series": "surface segregation, as the dopant changes (crystal: Ge; face: (111)-2×2 with adatoms; cover: none)", "what_changes": "the dopant", "here": "N"}, {"series": "surface segregation, as the crystal changes (dopant: N; face: (111)-2×2 with adatoms; cover: none)", "what_changes": "the crystal", "here": "Ge"}, {"series": "surface segregation, as the face changes (dopant: N; crystal: Ge; cover: none)", "what_changes": "the face", "here": "(111)-2×2 with adatoms"}], "method": {"slab": "The slab has 10 atomic layers, and was built at the bulk's r²SCAN+rVV10 lattice constants. Its lowest two layers are held, as is the underside's ending of H. The top's reconstruction and cover were chosen, and weren't tested against others. The dopant was relaxed from the lattice's sites, and from those with four neighbours in the lattice also with one bond stretched. No other form, such as an interstitial, was searched for. For this record DFT relaxed all but the 36 held atoms of the slab's 135 (Ge₁₂₂NH₁₂), in a periodic cell of 13.86 by 13.86 Å at 60° (1.66 nm²) that is 30 Å high.", "dft": "Plane-wave PAW DFT in our DFT code, with a cutoff of 510 eV (around which the plane waves fade out), a 2×2 mesh of k-points shifted from Γ by 0.5 and 0.5 of a step, Gaussian smearing of 0.02 eV and a dipole correction. Structures were converged on r²SCAN+rVV10's own forces, to 0.03 eV/Å unless a doubt says otherwise, by our optimiser, in which a learned potential only chooses the next point. Each energy is then a single point with a search for lower electronic states, magnetic ones included. The values in HSE06-D3(BJ), rev-vdW-DF2 and RPBE are such single points on r²SCAN+rVV10's structures, and not those methods' own minima or saddles. RPBE has no dispersion term, so can put a state that dispersion binds, as it does a large adsorbed molecule, far too high. The values on a finer k-mesh are single points on the same structures.", "search": "Each slab was relaxed by DFT from the built lattice, with no search for rebuilt forms, so a lower form may exist.", "warnings": "The optimiser's points go through the program's interface for dynamics, which can warn of a trajectory's energy whenever the search jumps to an unrelated structure. A real change of electronic state at a given structure shows against its single point, and is then listed as a doubt."}, "known_errors": ["This sort of step missed our check against measurements. Against 6 measured segregation enthalpies on Si(001) and Ge(001), r²SCAN+rVV10 was off by 0.29 eV on average (53% of their mean size), and too low in 4. On the same structures the error was 0.30 eV (53%) in HSE06-D3(BJ), 0.26 eV (47%) in rev-vdW-DF2, 0.28 eV (51%) in RPBE. Of 9 differences over 0.3 eV between those cases, r²SCAN+rVV10 had the right sign in 8, and was off by 0.39 eV (72%) on average. The references are all one laboratory's, from growth that may not have reached equilibrium, and no compound was checked.", "On our structures, mostly of non-metals, VASP's single points repeated 133 of r²SCAN+rVV10's barriers to 0.008 eV on average (1% of their mean size), and 159 reaction energies to 0.012 eV (1%). A finer k-mesh moved such values by under 0.01 eV on average (under 1%), and by 0.17 eV at most.", "Segregation energies can depend more on the k-mesh than that average, where the dopant gives a carrier. A dopant can also give its carrier to the surface's own states, and its energy then needn't have levelled off by the deep reference's layer.", "Energies are electronic ones, extrapolated to no smearing, with no zero-point, thermal or entropy terms and no spin–orbit coupling. They hold for this slab and coverage, and the slab's size wasn't varied for this case."], "doubts": ["Some of these results are doubtful; see the notes after them."], "values": [{"quantity": "segregation energy to an adatom's place", "definition": "The neutral slab's energy with the N atom there, less that with it in the sixth atomic layer, so it's negative where the shallower site is favoured. There is one N atom to 166 Å² of the face, so neither state is the dilute bulk's. Where a layer has several such sites, the lowest counts. A state whose carrier was spread out was also relaxed from the structure and moments of one in which it's trapped.", "eV": {"r²SCAN+rVV10": -0.32, "HSE06-D3(BJ)": -0.57, "rev-vdW-DF2": 0.23, "RPBE": 0.26, "r²SCAN+rVV10 on a finer k-mesh": -0.28}, "agreement": "The slab's 3 methods with dispersion disagree on the sign, and span 0.80 eV, or 250% of r²SCAN+rVV10's value. RPBE, without dispersion, has the opposite sign to r²SCAN+rVV10."}, {"quantity": "segregation energy to the top atomic layer (a site that bears an adatom)", "definition": "As for the value before, at this site.", "eV": {"r²SCAN+rVV10": -0.69, "HSE06-D3(BJ)": -0.82, "rev-vdW-DF2": -0.48, "RPBE": -0.57, "r²SCAN+rVV10 on a finer k-mesh": -0.65}, "agreement": "The slab's 3 methods with dispersion agree on the sign, and span 0.34 eV, or 49% of r²SCAN+rVV10's value. RPBE, without dispersion, has the same sign as r²SCAN+rVV10."}, {"quantity": "segregation energy to the top atomic layer (a threefold site)", "definition": "As for the value before, at this site.", "eV": {"r²SCAN+rVV10": -1.59, "HSE06-D3(BJ)": -1.73, "rev-vdW-DF2": -1.24, "RPBE": -1.44, "r²SCAN+rVV10 on a finer k-mesh": -1.55}, "agreement": "The slab's 3 methods with dispersion agree on the sign, and span 0.49 eV, or 31% of r²SCAN+rVV10's value. RPBE, without dispersion, has the same sign as r²SCAN+rVV10."}, {"quantity": "segregation energy to the second atomic layer", "definition": "As for the value before, at this site.", "eV": {"r²SCAN+rVV10": -1.25, "HSE06-D3(BJ)": -1.47, "rev-vdW-DF2": -0.67, "RPBE": -0.65, "r²SCAN+rVV10 on a finer k-mesh": -1.21}, "agreement": "The slab's 3 methods with dispersion agree on the sign, and span 0.80 eV, or 64% of r²SCAN+rVV10's value. RPBE, without dispersion, has the same sign as r²SCAN+rVV10."}, {"quantity": "segregation energy to the third atomic layer", "definition": "As for the value before, at this site.", "eV": {"r²SCAN+rVV10": -0.79, "HSE06-D3(BJ)": -0.91, "rev-vdW-DF2": -0.7, "RPBE": -0.79, "r²SCAN+rVV10 on a finer k-mesh": -0.75}, "agreement": "The slab's 3 methods with dispersion agree on the sign, and span 0.21 eV, or 27% of r²SCAN+rVV10's value. RPBE, without dispersion, has the same sign as r²SCAN+rVV10."}], "states": {"about": "All of these are r²SCAN+rVV10's, unless a key names another method. An atom's number is its place in the cell, and a bonded neighbour is any atom within about 1.3 times the sum of the covalent radii, which at a saddle can be a mere contact. Bader's charges are left out where their basins were doubtful, and on a slab with covalent bonds between like atoms, where their signs can mislead. Löwdin's are on another scale, and are too positive by the electrons that their orbitals miss, as their mean shows. Atoms' moments are Hirshfeld's. A slab's gap and edges are those of the whole thin slab at its k-points, surface states and underside included, so they aren't the material's own. Those points omit Γ, so they can overstate even the slab's gap, and serve only to compare states. The dipole is the whole cell's, and is positive where its positive end is on top.", "each": [{"state": "N in an adatom's place", "formula": "Ge₁₂₂NH₁₂", "forms_relaxed_by_dft": 1, "bonded_neighbours_Å": {"N134": "Ge4 1.83, Ge16 1.94, Ge2 1.98"}, "loewdin_charges_e": {"N134": -0.72, "mean of all atoms": 0.03}, "moments_muB": {"cell": 1.0, "Ge6": 0.52}, "gap_eV": {"r²SCAN+rVV10": 0.55, "HSE06-D3(BJ)": 0.83}, "band_edges_from_the_vacuum_eV": {"r²SCAN+rVV10": {"highest_filled": -4.86, "lowest_empty": -4.31}, "HSE06-D3(BJ)": {"highest_filled": -4.92, "lowest_empty": -4.09}}, "dipole_e_Å": -0.3, "positions_Å": "Ge2 9.49 0.03 21.10; Ge4 12.63 1.70 21.33; Ge16 9.96 2.34 20.35; N134 10.88 1.30 21.70"}, {"state": "N in the top atomic layer (a site that bears an adatom)", "formula": "Ge₁₂₂NH₁₂", "forms_relaxed_by_dft": 2, "bonded_neighbours_Å": {"N6": "Ge16 1.93, Ge17 1.95, Ge20 1.95"}, "loewdin_charges_e": {"N6": -0.75, "mean of all atoms": 0.03}, "moments_muB": {"cell": 1.0, "Ge134": 0.27}, "gap_eV": {"r²SCAN+rVV10": 0.14, "HSE06-D3(BJ)": 0.32}, "band_edges_from_the_vacuum_eV": {"r²SCAN+rVV10": {"highest_filled": -4.76, "lowest_empty": -4.62}, "HSE06-D3(BJ)": {"highest_filled": -4.83, "lowest_empty": -4.5}}, "dipole_e_Å": -0.28, "positions_Å": "N6 9.15 4.15 20.76; Ge16 10.10 2.50 20.51; Ge17 7.21 3.96 20.64; Ge20 10.28 5.74 20.64"}, {"state": "N in the top atomic layer (a threefold site)", "formula": "Ge₁₂₂NH₁₂", "forms_relaxed_by_dft": 1, "bonded_neighbours_Å": {"N3": "Ge14 1.93, Ge17 1.94, Ge15 1.94"}, "loewdin_charges_e": {"N3": -0.76, "mean of all atoms": 0.03}, "moments_muB": {"cell": 1.0, "Ge135": 0.19, "Ge10": 0.12}, "gap_eV": {"r²SCAN+rVV10": 0.22, "HSE06-D3(BJ)": 0.42}, "band_edges_from_the_vacuum_eV": {"r²SCAN+rVV10": {"highest_filled": -4.48, "lowest_empty": -4.26}, "HSE06-D3(BJ)": {"highest_filled": -4.49, "lowest_empty": -4.07}}, "dipole_e_Å": -0.24, "positions_Å": "N3 5.77 2.01 20.97; Ge14 6.72 0.36 20.69; Ge15 3.85 2.03 20.70; Ge17 6.71 3.68 20.70"}, {"state": "N in the second atomic layer", "formula": "Ge₁₂₂NH₁₂", "forms_relaxed_by_dft": 4, "bonded_neighbours_Å": {"N16": "Ge28 1.91, Ge6 2.05, Ge4 2.05, Ge134 2.14"}, "loewdin_charges_e": {"N16": -0.71, "mean of all atoms": 0.03}, "moments_muB": {"cell": 1.0, "Ge2": 0.59}, "gap_eV": {"r²SCAN+rVV10": 0.59, "HSE06-D3(BJ)": 0.85}, "band_edges_from_the_vacuum_eV": {"r²SCAN+rVV10": {"highest_filled": -4.82, "lowest_empty": -4.23}, "HSE06-D3(BJ)": {"highest_filled": -4.88, "lowest_empty": -4.03}}, "dipole_e_Å": -0.25, "positions_Å": "Ge4 12.44 2.09 21.00; Ge6 9.44 3.83 21.00; N16 10.67 2.49 20.06; Ge28 10.43 2.06 18.21; Ge134 10.24 1.76 22.02"}, {"state": "N in the third atomic layer", "formula": "Ge₁₂₂NH₁₂", "forms_relaxed_by_dft": 4, "bonded_neighbours_Å": {"N28": "Ge16 2.03, Ge38 2.09, Ge40 2.09, Ge42 2.09"}, "loewdin_charges_e": {"N28": -0.65, "mean of all atoms": 0.03}, "moments_muB": {"cell": 1.0, "Ge134": 0.37}, "gap_eV": {"r²SCAN+rVV10": 0.16, "HSE06-D3(BJ)": 0.41}, "band_edges_from_the_vacuum_eV": {"r²SCAN+rVV10": {"highest_filled": -4.94, "lowest_empty": -4.78}, "HSE06-D3(BJ)": {"highest_filled": -5.01, "lowest_empty": -4.6}}, "dipole_e_Å": -0.4, "positions_Å": "Ge16 10.39 2.01 19.80; N28 10.39 2.00 17.77; Ge38 11.42 0.23 17.35; Ge40 8.35 2.00 17.35; Ge42 11.41 3.77 17.35"}, {"state": "N in the sixth atomic layer", "formula": "Ge₁₂₂NH₁₂", "forms_relaxed_by_dft": 5, "bonded_neighbours_Å": {"N63": "Ge75 2.09, Ge52 2.12, Ge49 2.12, Ge53 2.13"}, "loewdin_charges_e": {"N63": -0.65, "mean of all atoms": 0.03}, "moments_muB": {"cell": 1.0}, "gap_eV": {"r²SCAN+rVV10": 0.1, "HSE06-D3(BJ)": 0.19}, "band_edges_from_the_vacuum_eV": {"r²SCAN+rVV10": {"highest_filled": -4.56, "lowest_empty": -4.45}, "HSE06-D3(BJ)": {"highest_filled": -4.43, "lowest_empty": -4.23}}, "dipole_e_Å": -0.35, "positions_Å": "Ge49 4.79 0.29 14.70; Ge52 7.75 2.00 14.70; Ge53 4.79 3.71 14.70; N63 5.77 2.00 13.92; Ge75 5.77 2.00 11.83"}]}, "notes_on_the_results": {"doubts": ["In the deep reference the dopant's carrier is spread out, while with the dopant in some shallower sites it's trapped on one other atom. Those values include that trapping, which a hybrid tends to favour.", "The slab is bonded otherwise in the state “N in an adatom's place” than in “N in the sixth atomic layer” (Ge6–N134 parted), so the energy between them includes that rebuilding.", "The slab is bonded otherwise in the state “N in the top atomic layer (a site that bears an adatom)” than in “N in the sixth atomic layer” (N6–Ge134 parted), so the energy between them includes that rebuilding.", "The slab is bonded otherwise in the state “N in the second atomic layer” than in “N in the sixth atomic layer” (Ge2–N16 parted), so the energy between them includes that rebuilding."]}, "run_times": ["r²SCAN+rVV10 relaxation in our DFT code, with the learned potential PET-MAD choosing the steps, 17 runs (135 atoms): 446 to 2,040 s each on 32 vCPUs (AMD EPYC, Intel Xeon).", "r²SCAN+rVV10 single point in our DFT code, with a search for lower electronic states, 17 runs (135 atoms): 242 to 801 s each on 32 vCPUs (AMD EPYC, Intel Xeon).", "rev-vdW-DF2 single point in our DFT code, with a search for lower electronic states, 6 runs (135 atoms): 207 to 783 s each on 32 vCPUs (AMD EPYC, Intel Xeon).", "RPBE single point in our DFT code, with a search for lower electronic states, 6 runs (135 atoms): 237 to 867 s each on 32 vCPUs (AMD EPYC, Intel Xeon).", "HSE06-D3(BJ) single point in our DFT code, with a search for lower electronic states, 6 runs (135 atoms): 46 to 75 s each on one H100.", "r²SCAN+rVV10 single point in our DFT code, with a search for lower electronic states, 6 runs (135 atoms): 702 to 1,786 s each on 60 vCPUs (AMD EPYC)."]}